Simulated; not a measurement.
{"formula": "Mg4ZrN4", "space_group": "P-1", "property": "Seebeck coefficient against doping and temperature", "of": {"carriers": "electrons"}, "method": {"name": "Boltzmann equation at a constant relaxation time, on r²SCAN's bands with spin–orbit coupling", "program": "The DFT code and BoltzTraP2 26.3.1", "known_error": "In our only tests with gaps over 1 eV in r²SCAN, on three oxides and TiCoSb, whose gaps reach 2.2 eV, it fell short of all 14 measured coefficients, typically by a third."}, "notes": ["BoltzTraP2 interpolated the bands from 321 k-points that symmetry leaves distinct, and misses further points near the edges by about 1 meV.", "Each mass is that of one parabolic band with as many electrons and the same conductivity or Seebeck coefficient.", "The values without an axis are for grains of all orientations side by side. In so low a symmetry the axes are the conductivity's principal ones, which are found anew at each doping and temperature.", "While one sign of carrier conducts, the coefficient depends on how the relaxation time changes with energy, and not on its length. The second set of values has scattering in proportion to the density of states, which in doped crystals missed measurements by more, nearly always falling short, and sometimes had the wrong sign.", "The highest power factor is sought among the dopings of 10¹⁷ to 10²¹ per cm³ that give the coefficient the carriers' own sign, and leave the Fermi level within 0.5 eV of the gap.", "Doping only moves the Fermi level in the static crystal's bands, which is crude at 10²¹ per cm³. Phonon drag and polarons are left out, and whether the crystal can be so doped or so heated isn't calculated.", "The remaining notes are on the crystal's structure and ground state.", "The gap in r²SCAN is typically 20 to 30% too narrow, by our tests."], "caution": "Some of these results are doubtful; see the notes after them.", "structure": {"cell": {"a": 5.596, "b": 5.639, "c": 8.385, "alpha": 70.53, "beta": 81.18, "gamma": 67.37}, "sites": [["Mg", "2i", 0.2175, 0.3341, 0.2824], ["Mg", "2i", 0.2402, 0.5535, 0.9287], ["Mg", "2i", 0.2445, 0.9963, 0.0808], ["Mg", "2i", 0.2572, 0.7359, 0.5003], ["Zr", "2i", 0.2306, 0.1092, 0.7172], ["N", "2i", 0.0056, 0.0846, 0.3043], ["N", "2i", 0.0219, 0.3168, 0.8826], ["N", "2i", 0.3465, 0.3388, 0.4947], ["N", "2i", 0.4952, 0.8009, 0.8993]], "relaxed_in": "r²SCAN", "starting_structure": "a calculated one from the Materials Project"}, "values": {"net_doping_per_cm3": [1e+18, 1e+19, 1e+20, 1e+21], "seebeck_coefficient_microvolt_per_K": {"300 K": [-373, -186, -56, null], "600 K": [-464, -270, -105, null], "900 K": [-518, -322, -144, null]}, "seebeck_coefficient_with_scattering_by_density_of_states_microvolt_per_K": {"300 K": [-323, -143, -31, null], "600 K": [-412, -220, -65, null], "900 K": [-464, -269, -96, null]}, "seebeck_coefficient_by_axis_microvolt_per_K": {"best conducting": {"300 K": [-373, -185, -55, null], "600 K": [-463, -269, -104, null], "900 K": [-518, -322, -144, null]}, "second": {"300 K": [-373, -186, -55, null], "600 K": [-464, -270, -104, null], "900 K": [-518, -322, -143, null]}, "third": {"300 K": [-375, -187, -57, null], "600 K": [-466, -272, -107, null], "900 K": [-521, -325, -146, null]}}, "conductivity_over_relaxation_time_1e18_per_ohm_m_s": {"300 K": [0.073, 0.72, 6.6, null], "600 K": [0.069, 0.69, 6.4, null], "900 K": [0.066, 0.65, 6.1, null]}, "conductivity_over_relaxation_time_by_axis_1e18_per_ohm_m_s": {"best conducting": {"300 K": [0.093, 0.92, 8.3, null], "600 K": [0.088, 0.87, 8.0, null], "900 K": [0.083, 0.83, 7.7, null]}, "second": {"300 K": [0.082, 0.81, 7.3, null], "600 K": [0.078, 0.77, 7.1, null], "900 K": [0.073, 0.73, 6.8, null]}, "third": {"300 K": [0.044, 0.44, 4.1, null], "600 K": [0.043, 0.42, 4.0, null], "900 K": [0.041, 0.41, 3.9, null]}}, "fermi_level_above_the_conduction_band_bottom_eV": {"300 K": [-0.05, 0.03, 0.19, null], "600 K": [-0.15, -0.02, 0.17, null], "900 K": [-0.27, -0.09, 0.15, null]}, "conductivity_mass_in_electron_masses": {"300 K": [0.39, 0.39, 0.43, null], "600 K": [0.41, 0.41, 0.44, null], "900 K": [0.43, 0.43, 0.46, null]}, "seebeck_mass_in_electron_masses": {"300 K": [0.39, 0.39, 0.41, null], "600 K": [0.4, 0.4, 0.41, null], "900 K": [0.4, 0.41, 0.41, null]}, "highest_power_factor_over_relaxation_time_1e10_W_per_m_K2_s": {"300 K": 2.7, "600 K": 7.3, "900 K": 13}, "doping_at_that_power_factor_per_cm3": {"300 K": 2e+19, "600 K": 6e+19, "900 K": 1e+20}, "seebeck_coefficient_at_that_power_factor_microvolt_per_K": {"300 K": -132, "600 K": -137, "900 K": -142}, "gap_of_these_bands_eV": 1.86}, "ground_state": {"method": "r²SCAN", "program": "dft", "energy_above_hull_meV_per_atom": 115, "magnetic_order": "none"}, "notes_on_the_results": {"notes": ["The bands have a gap of 1.86 eV, against a gap of 1.86 eV without spin–orbit coupling.", "Within 0.3 eV of their bottom, the conduction bands have minima at Γ (one valley).", "A null Seebeck coefficient at one doping is where the Fermi level would lie over 0.5 eV beyond the gap, which wasn't calculated."]}, "run_times": {"this_property": ["r²SCAN+SOC single point with band energies, 3 runs (18 atoms, 48 k-points): from 24 s (bands at 71 k-points) to 46 s (bands at 191 k-points) on 16 vCPUs (AMD EPYC), summing to 1.7 min.", "BoltzTraP2, band interpolation and Boltzmann transport (18 atoms, 11 bands, 321 irreducible k-points): 7 s on 4 vCPUs (Intel Xeon).", "BoltzTraP2, band interpolation and search for valleys (18 atoms, 11 bands, 321 irreducible k-points): 4 s on 4 vCPUs (Intel Xeon).", "Together these used 28 vCPU-minutes."]}}